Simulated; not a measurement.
{"formula": "La12In3Sn", "space_group": "P4/mmm", "property": "electric field gradients and quadrupole couplings", "method": {"name": "r²SCAN", "program": "dft", "known_error": "In our tests on 74 crystals, none a known magnet or with a U, 83 quadrupole couplings lay typically 10% from the measured ones, but small ones can be far off, and in four salts with nearly degenerate d orbitals Fe's Mössbauer splittings were mostly 1.6 to 3 times too large."}, "notes": ["The gradients are for atoms at rest. Vzz is the tensor's principal value of largest size. A coupling is the size of eQVzz/h, for the isotope's tabulated quadrupole moment Q (Stone, IAEA, INDC(NDS)-0833, 2021). A site's number counts its element's sites in the structure's order.", "Spin–orbit coupling is left out, which can move the gradients at and beside In and Sn. In our tests it moved some heavy elements' by next to nothing, and Bi's in Bi₂Se₃ by over half.", "The gradients are those of the magnetic state, whose order, uneven filling of the orbitals or slight distortion can give a site a gradient or an asymmetry that the structure's symmetry forbids. Where it makes a site's atoms differ, the largest is given. An NQR line leaves out the hyperfine field of that order, which would split it."], "caution": "Some of these results are doubtful; see the notes after them.", "values": {"sites": {"La1": {"Vzz_1e21_V_per_m2": 15.5, "asymmetry": 0.0, "isotope": "139La", "quadrupole_coupling_size_MHz": 77.1, "highest_NQR_line_MHz": 16.5}, "La2": {"Vzz_1e21_V_per_m2": 13.4, "asymmetry": 0.0, "isotope": "139La", "quadrupole_coupling_size_MHz": 67.0, "highest_NQR_line_MHz": 14.4}, "La3": {"Vzz_1e21_V_per_m2": 15.5, "asymmetry": 0.0, "isotope": "139La", "quadrupole_coupling_size_MHz": 77.1, "highest_NQR_line_MHz": 16.5}, "La4": {"Vzz_1e21_V_per_m2": 15.2, "asymmetry": 0.06, "isotope": "139La", "quadrupole_coupling_size_MHz": 75.5, "highest_NQR_line_MHz": 16.2}, "La5": {"Vzz_1e21_V_per_m2": 14.5, "asymmetry": 0.04, "isotope": "139La", "quadrupole_coupling_size_MHz": 72.2, "highest_NQR_line_MHz": 15.5}, "In1": {"Vzz_1e21_V_per_m2": 0.12, "asymmetry": 0.0, "Vzz_axis": "along c", "isotope": "115In", "quadrupole_coupling_size_MHz": 2.3, "highest_NQR_line_MHz": 0.383}, "In2": {"Vzz_1e21_V_per_m2": -0.2, "asymmetry": 0.0, "Vzz_axis": "along c", "isotope": "115In", "quadrupole_coupling_size_MHz": 3.66, "highest_NQR_line_MHz": 0.61}, "Sn": {"Vzz_1e21_V_per_m2": 0.07, "asymmetry": 0.0}}}, "structure": {"cell": {"a": 5.07, "c": 20.31}, "sites": [["La", "1a", 0, 0, 0], ["La", "1b", 0, 0, 0.5], ["La", "2g", 0, 0, 0.2499], ["La", "4i", 0, 0.5, 0.1257], ["La", "4i", 0, 0.5, 0.3767], ["In", "1c", 0.5, 0.5, 0], ["In", "2h", 0.5, 0.5, 0.2506], ["Sn", "1d", 0.5, 0.5, 0.5]], "relaxed_in": "r²SCAN", "starting_structure": "a calculated one from the Alexandria database"}, "ground_state": {"method": "r²SCAN", "program": "dft", "energy_above_hull_meV_per_atom": 3, "magnetic_order": "ferromagnetic", "kind_of_order_is_decided_in_this_method": false}, "notes_on_the_results": {"notes": ["At In2, a coarser mesh of k-points changes the gradient by 16%.", "By Löwdin's projections, In1's p orbital along the axis of Vzz holds 0.80 electrons, and the two across it 0.80 each on average; In2's p orbital along the axis of Vzz holds 0.81 electrons, and the two across it 0.80 each on average. These counts move charge from anions to cations, so they compare only between sites with like neighbours, and to about 0.03 electron. In our tests an imbalance of under 0.2 electron followed the gradient poorly.", "At La1, La2, La3, La4, La5 and Sn, a coarser mesh of k-points may change the gradient by up to a quarter, or by 0.04 × 10²¹ V/m² where it is small.", "The remaining notes are on the crystal's structure and ground state.", "The magnetic order is undecided, since the lowest states are too close to rank with confidence. DFT often gives a metal weak moments that the real one lacks, so this one's may not be real."]}, "run_times": {"this_property": ["r²SCAN single point with electric field gradients, 2 runs (16 atoms, spin-polarised): 55 s (196 k-points) and 95 s (392 k-points) on 16 vCPUs (AMD EPYC).", "r²SCAN single point (16 atoms, 400 k-points, spin-polarised): 2.3 min on 16 vCPUs (AMD EPYC).", "Together these used 77 vCPU-minutes."]}}